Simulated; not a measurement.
{"formula": "As4S3", "space_group": "Pnma", "property": "relaxed structure and ground state", "method": {"name": "optB88-vdW", "program": "VASP 6.6.1", "in_general": "The crystal is relaxed with density functional theory in VASP, a plane-wave PAW code, using optB88-vdW, a nonlocal van der Waals functional, with spin. DFT starts from a learned potential's guess (PET-MAD or PET-OMat) where that lies near the starting structure, and from the starting structure too where the guess goes far. A few collinear magnetic orders are tried wherever a moment survives, and the relaxation keeps the starting symmetry unless such an order lowers it. All this is at 0 K, for perfectly ordered crystals, without zero-point energy, spin–orbit coupling or a Hubbard U. VASP gives the energies, forces and stresses, and our own optimiser moves the atoms and the cell, with the stress corrected for the finite cutoff.", "caveats": ["Another known form has the same space group, so a measurement may be of that."]}, "structure": {"cell": {"a": 9.081, "b": 8.016, "c": 10.301}, "sites": [["As", "4c", 0.03, 0.25, 0.0746], ["As", "4c", 0.1597, 0.25, 0.559], ["As", "8d", 0.1424, 0.5916, 0.7778], ["S", "4c", 0.4041, 0.25, 0.6133], ["S", "8d", 0.1678, 0.0362, 0.4121]], "relaxed_in": "optB88-vdW", "starting_structure": "a measured one from the Crystallography Open Database", "before_relaxation": {"space_group": "Pnma", "cell": {"a": 9.12, "b": 7.99, "c": 10.1}, "sites": [["As", "4c", 0.0188, 0.25, 0.0697], ["As", "4c", 0.1575, 0.25, 0.5587], ["As", "8d", 0.1466, 0.5966, 0.7838], ["S", "4c", 0.3921, 0.25, 0.617], ["S", "8d", 0.1674, 0.0402, 0.4149]]}}, "values": {"volume_Å3_per_atom": 26.78, "density_g_per_cm3": 3.51, "formation_energy_eV_per_atom": -0.116, "band_gap_eV": 1.79, "least_direct_gap_eV": 1.79, "magnetic_order": "none"}, "measured": ["Measured at an unlisted temperature: a = 9.120 Å, b = 7.990 Å and c = 10.100 Å (Journal of the Chemical Society A: Inorganic, Physical, Theoretical, page 1800, 1970; COD 9012835). The relaxed volume is 1.9% larger. In the measured cell, the relaxed fractional coordinates put every atom within 0.12 Å of its measured place."], "notes_on_the_results": {"notes": ["Relaxed As₄S₃: space group Pnma, 28 atoms in the primitive cell, 26.78 Å³ per atom, 3.51 g/cm³", "Neighbours: As1 has 1 S at 2.25 Å and 2 As at 2.52 Å. As2 has 3 S at 2.29 Å [AsS₃ trigonal pyramid]. As3 has 1 S at 2.25 Å and 2 As at 2.52 and 2.54 Å. S1 has 2 As at 2.25 and 2.29 Å (106° apart). S2 has 2 As at 2.25 and 2.29 Å (106° apart).", "The strongest bonds, judged by their lengths, form separate As₄S₃ groups, and the shortest contact between those is As–S at 3.46 Å.", "DFT ends in this structure both from the starting structure and from a learned potential's guess.", "Formation energy: −0.116 eV per atom, from grey As (space group R-3m) and orthorhombic S₈ (space group Fddd).", "Magnetism: no moments survive from a start with parallel spins.", "Band gap (optB88-vdW): 1.79 eV, direct, at Γ."]}, "run_times": {"this_calculation": ["VASP, optB88-vdW single point, 2 runs (28 atoms, 8 k-points, spin-polarised, light settings): 1.8 to 2.2 min each on 32 vCPUs (AMD EPYC).", "The learned potential PET-OMat, finite-difference Hessian to precondition DFT's relaxation, 4 runs (28 atoms): 8 to 12 s each on 4 vCPUs (AMD EPYC), summing to 39 s.", "VASP, optB88-vdW relaxation, 4 runs (28 atoms): from 5.2 min (8 k-points, 3 steps) to 16 min (8 k-points, 10 steps) on 32 vCPUs (AMD EPYC), summing to 42 min.", "VASP, optB88-vdW single point with band energies (28 atoms, 3×3×3 k-mesh, bands at 51 k-points): 6.0 min on 32 vCPUs (Intel Xeon).", "Together these used 28 vCPU-hours."]}}